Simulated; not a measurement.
{"formula": "BaMn(SO4)2", "space_group": "C2/m", "property": "altermagnetism and spin splitting", "method": {"name": "r²SCAN+U (U = 1.7 eV on Mn)", "program": "dft", "known_error": "Its classing of a given order agreed with a second analysis for all 137 antiferromagnets in our tests, so it is as sure as the calculated order and structure."}, "notes": ["These values belong to the calculated collinear order, which may well not be the real one, and another order would have others.", "In the calculated order, spins are opposed in half of the Mn–Mn pairs at 4.95 Å and in all at 5.31 Å. The real crystal's pattern can be another.", "The remaining notes are on the crystal's structure and ground state.", "In our tests on oxides of divalent Mn or Ni, the gap in r²SCAN with a U was mostly too narrow, by up to 1.8 eV.", "r²SCAN+U can choose the wrong magnetic order, or give one to a crystal that really has none."], "structure": {"cell": {"a": 8.361, "b": 5.307, "c": 7.933, "beta": 94.72}, "sites": [["Ba", "2a", 0, 0, 0], ["Mn", "2c", 0, 0, 0.5], ["S", "4i", 0.3738, 0, 0.7182], ["O", "4i", 0.2461, 0, 0.5821], ["O", "4i", 0.3136, 0, 0.8896], ["O", "8j", 0.0245, 0.2717, 0.2947]], "relaxed_in": "r²SCAN+U (U = 1.7 eV on Mn)", "starting_structure": "a guess, made by putting other elements into a structure that a learned potential had relaxed, and scaling its cell"}, "values": {"is_altermagnet": false, "largest_spin_moment_within_a_sphere_μB": 4.24}, "ground_state": {"method": "r²SCAN+U", "program": "dft", "energy_above_hull_meV_per_atom": 19, "magnetic_order": "antiferromagnetic"}, "notes_on_the_results": {"notes": ["It isn't an altermagnet, since a translation takes one spin's atoms to the other's, which makes the two spins' bands the same at every k-point. None of the orders that were searched is one."]}}